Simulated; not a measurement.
{"formula": "KZnPO4", "space_group": "Pna2_1", "property": "surface energy and band edges", "of": {"face": "(1 1 0)", "termination": "O, with O at 0.85 Å and O at 1.00 Å beneath it as cut"}, "method": {"name": "r²SCAN on a slab", "program": "dft"}, "notes": ["The cut breaks 12.2 K–O (2.70 to 3.54 Å) and 3.0 Zn–O (1.93 Å) bonds per nm², for the two new faces together.", "The slab is bare and stoichiometric. A learned potential (PET-OMat) chose its cut and starting positions, from which r²SCAN relaxed it, with its middle held.", "The remaining notes are on the crystal's structure and ground state.", "A real form can lie above another if it is made at high pressure or temperature. DFT can also misrank two forms, as r²SCAN puts rutile above anatase, and hcp Co above bcc.", "The gap in r²SCAN is typically 20 to 30% too narrow, by our tests."], "caution": "Some of these results are doubtful; see the notes after them.", "structure": {"cell": {"a": 8.513, "b": 8.991, "c": 5.305}, "sites": [["K", "4a", 0.0029, 0.236, 0], ["Zn", "4a", 0.1965, 0.5845, 0.0092], ["P", "4a", 0.2087, 0.4238, 0.506], ["O", "4a", 0.0303, 0.4214, 0.48], ["O", "4a", 0.2178, 0.9366, 0.7398], ["O", "4a", 0.235, 0.7815, 0.1404], ["O", "4a", 0.2375, 0.0592, 0.1637]], "relaxed_in": "r²SCAN", "starting_structure": "a calculated one from the Materials Project", "slab": {"atoms": 84, "thickness_A": 18.5, "surface_cell": {"a": 5.3, "b": 12.38, "gamma": 90.0}}}, "values": {"surface_energy_J_per_m2": null, "ionisation_energy_eV": null, "electron_affinity_eV": null}, "ground_state": {"method": "r²SCAN", "program": "dft", "energy_above_hull_meV_per_atom": 10, "magnetic_order": "none"}, "notes_on_the_results": {"notes": ["More than 3.5 Å below the face, neighbouring atoms move 0.6 Å against each other as the slab relaxes, so it may no longer be a piece of this crystal. So its figures are unreliable, and none is given as a value.", "The remaining notes are on the crystal's structure and ground state.", "The crystal lies 10 meV per atom above another structure of this formula, one from the Materials Project in space group P6_3."], "on_the_method": {"known_error": "None applies, since it gives no value."}}, "run_times": {"this_property": ["The learned potential PET-OMat, first guess at the structure, which DFT may not use (28 atoms): 12 s on 4 vCPUs (Intel Xeon).", "The learned potential PET-OMat, screening and relaxations of candidate slabs, 3 runs (at most 128 atoms): from 4.0 min (1 face) to 17 min (13 faces) on 16 vCPUs (Intel Xeon), summing to 28 min.", "r²SCAN relaxation in a fixed cell, 8 runs (8 k-points, cell with vacuum): from 23 s (56 atoms, 6 steps) to 1.8 min (84 atoms, 8 steps) on 16 vCPUs (AMD EPYC), summing to 7.0 min.", "r²SCAN single point, 9 runs (cell with vacuum): from 10 s (56 atoms, 6 k-points) to 43 s (84 atoms, 12 k-points) on 16 vCPUs (AMD EPYC), summing to 4.2 min.", "r²SCAN single point, 3 runs (28 atoms): from 47 s to 51 s (both of those: 36 k-points) on 4 vCPUs (Intel Xeon), summing to 2.5 min.", "r²SCAN single point with band energies, 4 runs (84 atoms, cell with vacuum): from 68 s (8 k-points, bands at 18 k-points) to 3.2 min (12 k-points, bands at 29 k-points) on 16 vCPUs, summing to 7.5 min.", "r²SCAN single point with band energies (28 atoms, 16 k-points, bands at 1 k-point): 11 s on 4 vCPUs (AMD EPYC).", "HSE06 single point with band energies (28 atoms, 16 k-points, bands at 2 k-points): 61 s on 16 vCPUs (AMD EPYC).", "HSE06 single point (56 atoms, 6 k-points, cell with vacuum): 77 s on 16 vCPUs (AMD EPYC).", "Together these used 13 vCPU-hours.", "These runs were for 4 cuts of its faces together."]}}